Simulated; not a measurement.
{"formula": "ZrCuGa", "space_group": "P6_3/mmc", "property": "plasma frequency and Fermi velocity", "method": {"name": "r²SCAN", "program": "The DFT code and BoltzTraP2 26.3.1", "known_error": "In our tests on 28 metals, its plasma frequencies missed the measured ones by 13% in the median and were mostly too high, most of all in the magnets Fe and FeSn, at 1.7 and 2.6 times the measured."}, "notes": ["BoltzTraP2 interpolated the bands from 1056 irreducible k-points. The sums over the Fermi surface are at 300 K, without spin–orbit coupling. The plasma frequency is Drude's, unscreened. All electrons are taken to have one mean free path λ, which isn't calculated. Correlations that make electrons heavier are left out.", "The remaining notes are on the crystal's structure and ground state.", "A real form can lie above another if it is made at high pressure or temperature. DFT can also misrank two forms, as r²SCAN puts rutile above anatase, and hcp Co above bcc."], "values": {"plasma_frequency_eV": 4.49, "rms_fermi_velocity_1e5_m_per_s": 4.09, "resistivity_times_mean_free_path_1e-16_ohm_m2": 11.0, "lowest_plasma_frequency_eV": 4.36, "highest_plasma_frequency_eV": 4.74, "resistivity_times_mean_free_path_along_best_axis_1e-16_ohm_m2": 9.08, "resistivity_times_mean_free_path_along_worst_axis_1e-16_ohm_m2": 12.4}, "structure": {"cell": {"a": 4.195, "c": 6.484}, "sites": [["Zr", "2a", 0, 0, 0], ["Cu", "2c", "1/3", "2/3", 0.25], ["Ga", "2d", "1/3", "2/3", 0.75]], "relaxed_in": "r²SCAN", "starting_structure": "a calculated one from the Materials Project"}, "ground_state": {"method": "r²SCAN", "program": "dft", "energy_above_hull_meV_per_atom": 25, "magnetic_order": "none"}, "notes_on_the_results": {"notes": ["The plasma frequency is 4.36 eV in the ab plane and 4.74 along c, with a root mean square of 4.49.", "The resistivity times λ is 12.4 × 10⁻¹⁶ Ω m² in the ab plane and 9.08 along c, with a harmonic mean of 11.0.", "The remaining notes are on the crystal's structure and ground state.", "The crystal lies 25 meV per atom above another structure of this formula, one built by analogy with a form of ZrAuGa, in space group P-6m2."]}, "run_times": {"this_property": ["r²SCAN single point with band energies, 5 runs (6 atoms, 600 k-points): from 6 s (bands at 64 k-points) to 27 s (bands at 320 k-points) on 4 vCPUs, summing to 79 s.", "r²SCAN single point with band energies, 2 runs (6 atoms, 600 k-points): 6 s (bands at 416 k-points) and 19 s (bands at 1,056 k-points) on 16 vCPUs.", "BoltzTraP2, band interpolation and Boltzmann transport, 4 runs (6 atoms): from 6 s (5 bands, 64 irreducible k-points) to 16 s (6 bands, 1,056 irreducible k-points) on 4 vCPUs (AMD EPYC), summing to 37 s.", "Together these used 14 vCPU-minutes."]}}